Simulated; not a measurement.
{"formula": "CaCeAc2P4", "space_group": "P2/m", "property": "effective masses", "method": {"name": "r²SCAN+rVV10 without spin–orbit coupling or phonons, as the bare bands' conductivity masses, averaged over each edge's carriers at 300 K", "program": "The DFT code and BoltzTraP2 26.3.1", "known_error": "We have no test on f bands, whose masses depend strongly on the functional."}, "notes": ["A carrier's mass is the harmonic mean over directions.", "The distance to the next band is the least at one k-point, among the states within 0.1 eV of the edge.", "Spin–orbit coupling on its heavy atoms can change the masses markedly.", "The remaining notes are on the crystal's structure and ground state.", "r²SCAN leaves the 4f electron of trivalent Ce at the Fermi level, which can make an insulator a metal. A partly filled 4f shell has several states in r²SCAN, and a calculation can end in one that is up to 0.1 eV per atom above the lowest.", "The ground state's two gaps alone don't show whether spin–orbit coupling has inverted the bands."], "caution": "Some of these results are doubtful; see the notes after them.", "values": {"electron_mass_mₑ": 0.55, "electron_masses_by_direction_mₑ": {"along b": 0.38, "along [101]": 0.42, "along [10−1]": 2.4}, "electron_density_of_states_mass_mₑ": 0.59, "effective_density_of_conduction_states_at_300_K_per_cm3": 1.1e+19, "conduction_bottom_at": "Γ", "distance_to_the_next_conduction_band_eV": 0.15, "hole_mass_mₑ": 0.73, "hole_masses_by_direction_mₑ": {"at 3° from [101]": 0.45, "along b": 0.72, "at 3° from [10−1]": 2.1}, "hole_density_of_states_mass_mₑ": 1.1, "effective_density_of_valence_states_at_300_K_per_cm3": 3.1e+19, "valence_top_at": "Γ", "distance_to_the_next_valence_band_eV": 0.0}, "structure": {"cell": {"a": 7.377, "b": 4.308, "c": 7.385, "beta": 109.29}, "sites": [["Ca", "1a", 0, 0, 0], ["Ce", "1f", 0, 0.5, 0.5], ["Ac", "1e", 0.5, 0.5, 0], ["Ac", "1g", 0.5, 0, 0.5], ["P", "2m", 0.2287, 0, 0.7365], ["P", "2n", 0.2326, 0.5, 0.2554]], "relaxed_in": "r²SCAN+rVV10", "starting_structure": "a calculated one from the Alexandria database"}, "ground_state": {"method": "r²SCAN+rVV10", "program": "dft", "energy_above_hull_meV_per_atom": 55, "magnetic_order": "none"}, "notes_on_the_results": {"notes": ["The conduction band may be cerium's 4f, which r²SCAN misplaces.", "The remaining notes are on the crystal's structure and ground state.", "In r²SCAN+rVV10, a gap as narrow as this crystal's is often half the real one, or less.", "Its Ce comes out tetravalent, with no moment, which is doubtful in a compound without N, O, F or Cl: in our tests Ce was trivalent in all 30 such compounds that had a gap and a measured structure, though most of their formulas ask for that. So the real crystal, if it exists, may have moments on Ce, and then a narrower gap or none, whatever the method's usual error."]}, "run_times": {"this_property": ["r²SCAN+rVV10 single point with band energies, 5 runs (8 atoms, 120 k-points): from 14 s (bands at 75 k-points) to 41 s (bands at 320 k-points) on 16 vCPUs, summing to 2.3 min.", "BoltzTraP2, band interpolation and Boltzmann transport (8 atoms, 9 bands, 586 irreducible k-points): 11 s on 4 vCPUs (AMD EPYC).", "Together these used 37 vCPU-minutes."]}}